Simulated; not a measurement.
{"formula": "BiCu2AlS4", "space_group": "I-42m", "property": "elastic stiffness", "method": {"name": "r²SCAN, from the stresses under strains of about 1% with the atoms relaxed, at 0 K", "program": "dft", "known_error": "In our tests of r²SCAN on semiconductors and insulators without moments, the bulk modulus was typically 6% from the measured one (167 crystals), and the shear modulus 4%, mostly too high (57)."}, "notes": ["The constants are the independent ones, in Voigt's notation, with x along a and y in the plane of a and b.", "The first three moduli are a polycrystal's, as Hill's means of Reuss's and Voigt's bounds, and they give the sound speeds and the Debye temperature. The hydrostatic bulk modulus is a single crystal's, in the limit of zero pressure. The minimum conductivity is Cahill's estimate of what vibrations alone would carry in the same solid fully disordered, at high temperature, and isn't the crystal's.", "An elastically stable crystal can still have unstable vibrations.", "The values leave out spin–orbit coupling.", "The remaining notes are on the crystal's structure and ground state.", "The ground state's two gaps alone don't show whether spin–orbit coupling has inverted the bands.", "r²SCAN puts Cu's and Ag's filled d levels too high, so such a compound's gap is typically 0.6 to 1.1 eV too narrow, and can close.", "With spin–orbit coupling a gap in r²SCAN is usually too narrow, unless the bands are inverted, so it needn't be nearer the real one than the gap without."], "values": {"bulk_modulus_GPa": 73.0, "shear_modulus_GPa": 8.4, "young_modulus_GPa": 24.2, "poisson_ratio": 0.44, "elastically_stable": true, "elastic_constants_GPa": {"C11": 95.9, "C12": 73.2, "C13": 61.0, "C33": 82.3, "C44": 9.2, "C66": 3.1}, "density_g_per_cm3": 4.85, "hydrostatic_bulk_modulus_GPa": 72.2, "bulk_modulus_bounds_GPa": [72.2, 73.8], "shear_modulus_bounds_GPa": [7.2, 9.6], "universal_anisotropy_index": 1.7, "bulk_over_shear_modulus": 8.72, "young_moduli_along_x_y_z_GPa": [35.2, 35.2, 38.3], "linear_compressibilities_along_x_y_z_per_TPa": [3.29, 3.29, 7.27], "longitudinal_sound_speed_km_per_s": 4.17, "transverse_sound_speed_km_per_s": 1.31, "mean_sound_speed_km_per_s": 1.5, "debye_temperature_K": 161, "minimum_lattice_thermal_conductivity_W_per_m_K": 0.5}, "structure": {"cell": {"a": 5.666, "c": 10.477}, "sites": [["Bi", "2a", 0, 0, 0], ["Cu", "4d", 0, 0.5, 0.25], ["Al", "2b", 0, 0, 0.5], ["S", "8i", 0.2152, 0.2152, 0.3604]], "relaxed_in": "r²SCAN", "starting_structure": "a calculated one from the Alexandria database"}, "ground_state": {"method": "r²SCAN", "program": "dft", "energy_above_hull_meV_per_atom": 71, "magnetic_order": "none"}, "run_times": {"this_property": ["r²SCAN relaxation in a fixed cell for the elastic constants, 4 runs (8 atoms, 300 k-points): from 17 s (4 steps) to 25 s (5 steps) on 16 vCPUs (AMD EPYC), summing to 84 s.", "r²SCAN relaxation in a fixed cell for the elastic constants (8 atoms, 300 k-points, 1 step): 15 s on 4 vCPUs (AMD EPYC).", "r²SCAN single point for the elastic constants (8 atoms, 300 k-points): 14 s on 4 vCPUs (AMD EPYC).", "Together these used 24 vCPU-minutes."]}}